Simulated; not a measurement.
{"film": "Mo", "face": "Mo(110)", "precursor": "Mo(CH2CHCH2)4", "co_reactants": ["HI", "H2"], "about": "A calculated cycle of thermal atomic layer deposition (ALD), in growth on one face of the film itself, so it says nothing of nucleation on another material. Its values are calculated, and use a measurement only where they say so. The precursor and the process may never have been tried, and volatility wasn't calculated. * marks an adsorbed species, (g) a gas and (s) a solid. Formulas show which atoms are joined, and no multiple bonds.", "caveat": "In rev-vdW-DF2's tests of this slab with Cl, CO and an adatom, a finer k-mesh than the energies' moved an energy of adsorption by up to 0.03 eV (1.5%), a wider cell (where the site was the same) by 0.02 eV (0.8%), and more held layers by 0.02 eV (0.9%), where the percentages are of those energies' mean size.", "series": ["Thermal ALD on Mo(110) with HI and then H2, in which the metal's precursor changes", "Thermal ALD on Mo(110) from Mo(CH2CHCH2)4, in which the co-reactant changes", "Thermal ALD from Mo(CH2CHCH2)4 and HI and then H2, in which the film or its face changes"], "conditions": "Mo(CH2CHCH2)4 at 10 Pa for 2 s, then HI at 100 Pa for 10 s, then H2 at 100 Pa for 10 s, each followed by 5 s in vacuum.", "method": {"slab": "The slab was cut from the crystal at rev-vdW-DF2's lattice (a = 3.149 Å), and is 6.7 Å thick, with its lowest 50% of atoms held.", "dft": "Plane-wave PAW DFT in our DFT code. Each adsorbed fragment and each step was calculated alone on a slab about 11 to 14 Å wide. Learned potentials proposed poses and paths, and rev-vdW-DF2 gave the structures and the adsorbates' harmonic vibrations. r²SCAN+rVV10, optB88-vdW and RPBE are single points on those. optB88-vdW is close kin to rev-vdW-DF2, so their agreement shows little. RPBE has no dispersion, and can leave a molecule unbound on those structures, which acts as a false barrier to its landing, so its kinetics means little for bulky precursors.", "network": "The steps were listed by rule: the loss of each ligand, the scissions of small fragments, chosen transfers of H and of ligands, and the ways to volatile products. A step outside that list may be faster. A metal complex or silane that any of our cycles doses is taken only in the pose in which it lands, even where a step makes it on the face. Some have a form that is lower by 0.2 to about 2 eV, so such a step can be far too slow. A larger ligand breaks down only by the one or two routes that a rough search with the learned potential PET-MAD found easiest, and takes H in one order. That choice matters: for one Ru precursor, adding other cycles' carbon fragments cut the growth 7 to 600 times, and the precursor's own deposition thousands of times.", "rates": "Harmonic transition-state theory, on the adsorbates' own modes less a saddle's lowest, with those under 50 cm⁻¹ raised to that, and ideal gases with their full entropy. There's no tunnelling, and equivalent paths count once. Diffusion and a molecule's landing in its adsorbed state are assumed to have no barrier. An atom joins or leaves a solid, with no barrier, as a bare adatom. On a flat face a lone one usually lies well above the solid, so the last ligand may leave more easily at a real step or island. A metal atom can also do so with one of the face's O, as at a kink, and in a further run with one halogen. Either can give etching, which may or may not be real. Where DFT's layers of a compound film's own elements, or of Al or Zn, gather into islands, atoms also pass straight between those and the solids, which can speed etching as well as growth, though a step's values are a lone adatom's. Other atoms first have to leave theirs.", "simulation": "Our own mean-field rate equations, with 15 sites a nm² and nothing fitted to measurements, ran from the clean face for up to 100 cycles. Residues can go on building up for thousands, so even a growth that isn't marked as still changing may later fall, or stop. By-products never return, one with a metal, Si or B but no C or H leaves no faster than its vapour pressure in that functional allows (where it isn't also a reactant, and the calculated solids and 100 Pa of O2 can make it up; RPBE's is often many powers of ten above the others', and can give false etching), and the face keeps its structure. In a cycle, residues stay on top and block the face, and a solid that their chemical potentials favour is only noted. The precursor was also run by itself, on the steps that all its cycles on this face share, and once more with its metal's carbides, nitrides, oxides and phosphides free to grow and one atomic layer of the film within reach. Any carbon of its own can also become graphite, with no barrier, in a third such run, and in no other. In those three its own O, and its N except on a nitride, are crowded as its other fragments are. No other solid has a surface of its own, so the model can miss the growth of an oxide that ends a real window. The cycles ended sooner only where they repeated exactly, or were very slow to integrate. Any others are marked as still changing if their deposit varied by over 5% plus 0.005 atoms a nm² in the last 30, unless they swing. A swing's mean can depend on the time steps. Bare foreign adatoms that are under 1e-20 a site name no solid, unless the face also holds islands of them, or bare carbon chains.", "crowding": "A fragment's binding weakens as in DFT's layers of it, or of one with the same two or more atoms other than H, and steeply beyond the densest, which a small cell can make too sharp for a large ligand. Any other, and NH3, is raised by the layer's spreading pressure times its van der Waals footprint, and if it's volatile by at most its binding. Any attraction in DFT's layers is left out, unless single atoms gather into islands. A gas with a calculated vapour pressure counts as volatile above 1e-4 Pa, a sharp switch that can itself start or stop the growth. Only this cycle's own layers lend their curves, so another cycle on this face may crowd the same fragment differently. A molecule that may lie on top of the layer takes almost no room, so one that evaporates slowly can pile up past a layer. A metal complex's saddle is raised as its reactants are, and any other by the mean of its two sides. There are no hydrogen bonds between unlike species, so NH3 and H2O are hindered too much. In 5678 of our rev-vdW-DF2 calculations of a fragment or a saddle in a layer of another, made after this rule was chosen, the mean rise was 0.52 eV, and 0.80 eV by this rule, whose mean error was 0.50 eV (77% of the rises' mean size). 40% of those layers were of O, CO, Cl or F, and 75% on pure metals. A full layer can jam, since a step's products need their whole size in it, which can give a false lack of growth. Growth can be very sensitive to those sizes: making one residue 7% smaller cut one cycle's a hundredfold, and giving fragments that differ only in H their own sizes, in place of one, moved some onsets by over 200 K, in several functionals alike. The model also assumes that H crowds only H, that bare metal atoms crowd only each other, that a co-reactant's own O, N, halogen, Si, B, Al or Zn species crowd only each other (but for O beside a halide or oxide precursor), and that all the rest crowd each other. In DFT's layers those groups do crowd each other. The assumption stands in for a real layer's defects and for reactions on top of it, so the groups' amounts can add up to more than a real face holds. One further run has a single group. Where a layer was calculated in two cells, and its lone fragment binds more strongly in the wider one than in the narrower, that gain is left out, as is any smaller repulsion."}, "checks_against_measurements": ["This model missed our pass mark against published processes (70% of each outcome right, and temperatures within 50 K, better than guessing their median and 75% in order). So did an earlier version, whose cases guided its changes. It ran at its own doses, on flat faces, and is fitted to no case, but wasn't built blind to any. Growth counted, self-limited or not, at any temperature that the paper tried, unless one foreign solid stayed favoured. The figures are rev-vdW-DF2's. Its new cases are too few for a pass. Of 6 processes that grew the metal, it grew it in 3, but all of those are just old cases with one more dose. In 6 that grew an oxide or a nitride, it grew no metal, but nothing else either. For 7 precursors, its temperatures of decomposition were a mean 219 K from the published ones (42% of the absolute temperature; +162 K with its sign), or 120 K (23%; +40 K) if their carbon can become graphite, against 85 K for guessing their median. Many of the published ones are only upper bounds, and one is disputed. On the old cases, which are no test of the changes, it grew the metal in 19 of the 24 that did (RPBE in 4, and rev-vdW-DF2 in 2 if every adsorbate crowds every other), and wrongly in 3 of the 11 that didn't. It was off by 78 K (16%; +58 K) in 18 lowest reported temperatures of growth, against 47 K for guessing, and by 267 K (50%; +255 K) in 8 of decomposition, or 126 K (24%; +37 K) with graphite, against 86 K. Temperatures outside 50 to 650 °C count as those ends, and without graphite 9 of the 15 precursors didn't decompose below 650 °C. Most of the processes that grew the metal burn the ligands of Ru, Rh or Ir, and none confirms the model's growth from a chloride, or of a silicide or an aluminide.", "Against the tabulated enthalpies of 26 whole reactions of 12 precursors (halides, carbonyls and RuO₄), for each molecule of precursor, the mean absolute error was 1.57 eV (47% of the mean size) in rev-vdW-DF2, 1.59 (47%) in r²SCAN+rVV10, 1.94 (57%) in optB88-vdW and 1.76 (52%) in RPBE. Every one was too far uphill in every method, so the methods' spread doesn't show this error. VASP repeated three of them in all but RPBE, and was a further 0.05 to 0.36 eV uphill (2% to 13% of the error). In rev-vdW-DF2, 93 differences between them of over 0.3 eV (5.1 on average) were 15% off, and 95% had the right sign. So rev-vdW-DF2 missed our pass mark (0.5 eV and 15%). For 3 that burn two precursors' ligands, the mean absolute error was 5.53 eV (8.9% of the mean size) in rev-vdW-DF2, 4.46 (7.1%) in r²SCAN+rVV10, 5.67 (9.1%) in optB88-vdW and 4.88 (7.8%) in RPBE. So rev-vdW-DF2 missed our pass mark (the same).", "Against 15 barriers of small molecules on Ru, Rh, Ir and NiAl, derived from measurements (three are those of functionals that match molecular beams, one of them RPBE), the mean absolute error was 0.41 eV (46% of the mean size) in rev-vdW-DF2, 0.50 (55%) in r²SCAN+rVV10, 0.35 (39%) in optB88-vdW and 0.16 (18%) in RPBE. On average rev-vdW-DF2 put the 7 from the gas 0.56 eV (77%) too low, the 5 splittings on the surface 0.29 eV (31%) too low and the 3 recombinations 0.28 eV (22%) too high. In rev-vdW-DF2, 29 differences between them of over 0.2 eV (0.87 on average) were 58% off, and 86% had the right sign. So rev-vdW-DF2 missed our pass mark (0.2 eV and 25%, with differences under 50% off and 85% right in sign). RPBE met it. Trends between faces are barely tested. No measured case had a halogen, a precursor or a large ligand, or was on Mo or a silicide.", "Against 9 binding energies of H, O and small molecules on Ru, Rh and Ir, derived from measurements, the mean absolute error was 0.33 eV (29% of the mean size) in rev-vdW-DF2, 0.49 (43%) in r²SCAN+rVV10, 0.33 (29%) in optB88-vdW and 0.29 (25%) in RPBE. In rev-vdW-DF2, all of them were too strong. RPBE's error is mostly that of NH₃ and two alkanes, which it binds too weakly or not at all. In rev-vdW-DF2, 7 differences between them of over 0.2 eV (0.61 on average) were 25% off, and 100% had the right sign. So rev-vdW-DF2 missed our pass mark (0.2 eV and 25%, with differences under 50% off and 85% right in sign). Trends between faces are barely tested. No measured case had a halogen, a precursor or a large ligand, or was on Mo or a compound."], "this_network": {"fragments": 39, "steps": {"with a saddle": 46, "with an estimated top": 4, "dropped, since a fragment of theirs falls apart by itself": 2, "left out for want of a value": 1}, "layers": 8, "left_out": ["Mo(CH2CHCH2)2* + H* → Mo(CH2CHCH2)* + CH3CHCH2*"]}, "how_steps_are_given": "Each functional's list is the reaction energy and the barrier (electronic, in eV), and log10 of the rate constant per second at 200, 300 and 400 °C. All are for the bare face, and count from reactants that lie apart, so crowding changes them. A rate is the constant times each reactant's coverage, and a landing's is for one site at its dose's pressure. The bonds and the prefactor are rev-vdW-DF2's, and the prefactor goes with the electronic barrier at 300 °C. The lists of fastest steps rank only scissions, chosen transfers and desorption, and not additions or most other reverse steps, which may be faster.", "cycle": {"simulation": "rev-vdW-DF2's at 400 °C", "outcome": "no growth of Mo, with solid C favoured", "route": "A closed route for one unit of film, which doesn't run at any useful rate. It's pieced together from the commonest steps in any of that simulation's cycles, with a preference for taking up a co-reactant and for ordinary by-products. On balance this route takes up no HI.", "net": {"reaction": "Mo(CH2CHCH2)4(g) + 2 H2(g) → Mo(s) + 6 C2H4(g)", "electronic energy, and free energy at 200, 300 and 400 °C with each gas at 1 bar, in eV": {"rev-vdW-DF2": [0.7, -2.23, -2.84, -3.43], "r²SCAN+rVV10": [0.85, -2.07, -2.68, -3.27], "optB88-vdW": [0.66, -2.26, -2.88, -3.47], "RPBE": [-0.96, -3.88, -4.49, -5.08]}, "agreement": "The functionals agree on the sign at 300 °C, where they differ by up to 1.81 eV, or 56% of its mean size.", "by_other_methods": {"about": "Enthalpy at 298 K, partly from measurement. The gases and the solid's free atoms are in each method, in Gaussians, with rev-vdW-DF2's vibrations. The atoms condense by their elements' measured enthalpies of sublimation (CRC Handbook, 2000), and a compound forms from its elements in rev-vdW-DF2. It has no spin–orbit coupling, whose lowering of a heavy atom would put deposition further downhill. No rate or simulation uses it. Against the tabulated enthalpies of 12 reductions of gaseous halides and oxides by H₂, the mean absolute error was 0.46 eV (20% of the mean size) in ωB97M-V, 0.55 (23%) in ωB97M(2) and 0.35 (15%) in CCSD(T). So ωB97M-V missed our pass mark (0.5 eV and 15%). On the 26 reactions by which the slabs' methods were checked, the mean absolute error was 0.72 eV (21% of the mean size) in ωB97M-V, 0.85 (25%) in ωB97M(2) and 0.32 (9.4%) in CCSD(T). On the 3 that burn ligands, the mean absolute error was 1.68 eV (2.7% of the mean size) in ωB97M-V, 1.68 (2.7%) in ωB97M(2) and 0.32 (2.1%) in CCSD(T) (on the 1 that gave a value). No scored case had Rh or Ir.", "enthalpy_at_25_°C_eV": {"CCSD(T)": -0.12, "ωB97M-V": -0.59, "ωB97M(2)": 0.32}}}, "doses": [{"dose": "Mo(CH2CHCH2)4", "sum": "Mo(CH2CHCH2)4(g) → Mo(s) + 10 H2(g) + 6 C2*", "steps": [{"step": "Mo(CH2CHCH2)4(g) → Mo(CH2CHCH2)4*", "rev-vdW-DF2": [-2.42, 0.0, 3.7, 3.7, 3.6], "r²SCAN+rVV10": [-2.95, 0.0, 3.7, 3.7, 3.6], "optB88-vdW": [-2.16, 0.0, 3.7, 3.7, 3.6], "RPBE": [-0.26, 0.0, 3.7, 3.7, 3.6]}, {"step": "Mo(CH2CHCH2)4* → Mo(CH2CHCH2)3(CH2CHCH)* + H*", "rev-vdW-DF2": [-4.42, 0.53, 7.9, 8.7, 9.4], "r²SCAN+rVV10": [-4.67, 0.66, 6.5, 7.6, 8.4], "optB88-vdW": [-4.1, 0.61, 7.1, 8.1, 8.8], "RPBE": [-3.17, 0.92, 3.7, 5.3, 6.4], "bonds_at_the_saddle": "C–H 1.31 Å", "log10_prefactor": 13.4}, {"step": "Mo(CH2CHCH2)3(CH2CHCH)* → Mo(CH2CHCH2)3* + CH2CHCH*", "note": "Its top isn't a converged saddle, but is held where a learned potential's was.", "rev-vdW-DF2": [-0.34, 1.57, -2.0, 0.9, 3.0], "r²SCAN+rVV10": [-0.36, 1.68, -3.2, 0.0, 2.2], "optB88-vdW": [-0.35, 1.44, -0.6, 2.1, 4.0], "RPBE": [-0.66, 1.12, 2.8, 4.9, 6.4], "log10_prefactor": 14.7}, {"step": "Mo(CH2CHCH2)3* → Mo(CH2CHCH2)2* + CH2CHCH2*", "rev-vdW-DF2": [-1.26, 0.07, 12.2, 12.3, 12.4], "r²SCAN+rVV10": [-1.43, 0.07, 12.2, 12.3, 12.4], "optB88-vdW": [-1.13, 0.08, 12.1, 12.2, 12.3], "RPBE": [-1.07, 0.09, 12.0, 12.1, 12.2], "bonds_at_the_saddle": "Mo–C 2.65 Å", "log10_prefactor": 12.9}, {"step": "Mo(CH2CHCH2)2* → Mo(CH2CHCH2)(CH2CHCH)* + H*", "rev-vdW-DF2": [-0.03, 0.62, 7.9, 8.9, 9.6], "r²SCAN+rVV10": [-0.04, 0.68, 7.3, 8.4, 9.1], "optB88-vdW": [-0.09, 0.65, 7.6, 8.7, 9.4], "RPBE": [-0.26, 0.66, 7.5, 8.6, 9.3], "bonds_at_the_saddle": "C–H 1.68 Å", "log10_prefactor": 14.3}, {"step": "Mo(CH2CHCH2)(CH2CHCH)* → Mo(CH2CHCH2)* + CH2CHCH*", "rev-vdW-DF2": [-0.05, 0.9, 3.7, 5.3, 6.4], "r²SCAN+rVV10": [-0.03, 0.95, 3.2, 4.9, 6.1], "optB88-vdW": [-0.02, 0.9, 3.7, 5.3, 6.4], "RPBE": [0.09, 1.02, 2.5, 4.3, 5.6], "bonds_at_the_saddle": "Mo–C 3.18 Å", "log10_prefactor": 13.2}, {"step": "Mo(CH2CHCH2)* → Mo* + CH2CHCH2*", "rev-vdW-DF2": [-0.13, 0.54, 6.8, 7.8, 8.5], "r²SCAN+rVV10": [-0.14, 0.53, 6.8, 7.8, 8.5], "optB88-vdW": [-0.15, 0.51, 7.0, 8.0, 8.6], "RPBE": [-0.2, 0.51, 7.0, 8.0, 8.6], "bonds_at_the_saddle": "Mo–C 3.01 Å", "log10_prefactor": 12.5}, {"step": "CH2CHCH2* → CH2CHCH* + H*", "times": "2", "rev-vdW-DF2": [-0.37, 0.53, 9.2, 10.0, 10.6], "r²SCAN+rVV10": [-0.41, 0.58, 8.7, 9.6, 10.3], "optB88-vdW": [-0.37, 0.54, 9.1, 9.9, 10.5], "RPBE": [-0.35, 0.57, 8.9, 9.7, 10.4], "bonds_at_the_saddle": "C–H 1.76 Å", "log10_prefactor": 14.7}, {"step": "CH2CHCH* → CHCHCH* + H*", "times": "4", "rev-vdW-DF2": [-0.43, 0.39, 10.3, 10.8, 11.2], "r²SCAN+rVV10": [-0.51, 0.4, 10.2, 10.7, 11.1], "optB88-vdW": [-0.37, 0.41, 10.0, 10.6, 11.0], "RPBE": [-0.35, 0.4, 10.1, 10.7, 11.1], "bonds_at_the_saddle": "C–H 1.53 Å", "log10_prefactor": 14.2}, {"step": "CHCHCH* → C2H2* + CH*", "times": "4", "rev-vdW-DF2": [-1.16, 0.17, 11.2, 11.5, 11.7], "r²SCAN+rVV10": [-1.32, 0.15, 11.5, 11.8, 11.9], "optB88-vdW": [-1.18, 0.18, 11.1, 11.5, 11.7], "RPBE": [-1.22, 0.16, 11.4, 11.6, 11.9], "bonds_at_the_saddle": "C–C 1.84 Å", "log10_prefactor": 13.1}, {"step": "C2H2* → CHC* + H*", "times": "4", "rev-vdW-DF2": [-0.03, 1.07, 3.5, 5.3, 6.5], "r²SCAN+rVV10": [-0.08, 1.12, 3.0, 4.8, 6.1], "optB88-vdW": [-0.01, 1.1, 3.2, 5.0, 6.3], "RPBE": [0.01, 1.12, 3.0, 4.9, 6.2], "bonds_at_the_saddle": "C–H 1.69 Å", "log10_prefactor": 14.7}, {"step": "CHC* → C2* + H*", "times": "4", "rev-vdW-DF2": [-0.15, 1.0, 3.8, 5.5, 6.6], "r²SCAN+rVV10": [-0.21, 1.02, 3.6, 5.3, 6.5], "optB88-vdW": [-0.14, 1.05, 3.3, 5.1, 6.3], "RPBE": [-0.1, 1.05, 3.3, 5.0, 6.3], "bonds_at_the_saddle": "C–H 1.39 Å", "log10_prefactor": 14.3}, {"step": "CH* → C* + H*", "times": "4", "rev-vdW-DF2": [-0.01, 1.11, 2.3, 4.2, 5.5], "r²SCAN+rVV10": [-0.03, 1.18, 1.5, 3.5, 4.9], "optB88-vdW": [0.04, 1.17, 3.6, 5.0], "RPBE": [0.16, 1.24, 0.9, 3.0, 4.5], "bonds_at_the_saddle": "C–H 1.53 Å", "log10_prefactor": 13.9}, {"step": "2 C* → C2*", "times": "2", "rev-vdW-DF2": [-0.13, 1.65, -4.3, -1.3, 0.9], "r²SCAN+rVV10": [-0.1, 1.72, -5.0, -1.9, 0.4], "optB88-vdW": [-0.21, 1.57, -3.5, -0.6, 1.4], "RPBE": [-0.35, 1.39, -1.5, 1.1, 2.8], "bonds_at_the_saddle": "C–C 2.06 Å", "log10_prefactor": 13.2}, {"step": "2 H* → H2*, with no saddle by assumption", "times": "10", "note": "Many starts of H2* fell apart as they relaxed on the learned potential PET-MAD, so the simulation lets it split and rejoin with no saddle, beside any path that has one. DFT didn't test that.", "reaction_energy_eV": {"rev-vdW-DF2": 1.01, "r²SCAN+rVV10": 1.13, "optB88-vdW": 0.99, "RPBE": 0.95}}, {"step": "H2* → H2(g)", "times": "10", "rev-vdW-DF2": [0.4, 0.4, 10.5, 11.1, 11.6], "r²SCAN+rVV10": [0.49, 0.49, 9.5, 10.3, 10.9], "optB88-vdW": [0.35, 0.35, 11.0, 11.6, 11.9], "RPBE": [0.21, 0.21, 12.6, 12.8, 13.0], "log10_prefactor": 14.7}, {"step": "Mo* → Mo(s)", "reaction_energy_eV": {"rev-vdW-DF2": -1.12, "r²SCAN+rVV10": -1.18, "optB88-vdW": -1.03, "RPBE": -0.99}}]}, {"dose": "H2", "sum": "12 H2(g) + 6 C2* → 6 C2H4(g)", "steps": [{"step": "H2(g) → H2*", "times": "12", "rev-vdW-DF2": [-0.4, 0.0, 5.8, 5.7, 5.7], "r²SCAN+rVV10": [-0.49, 0.0, 5.8, 5.7, 5.7], "optB88-vdW": [-0.35, 0.0, 5.8, 5.7, 5.7], "RPBE": [-0.21, 0.0, 5.8, 5.7, 5.7]}, {"step": "H2* → 2 H*, with no saddle by assumption", "times": "12", "note": "Many starts of H2* fell apart as they relaxed on the learned potential PET-MAD, so the simulation lets it split and rejoin with no saddle, beside any path that has one. DFT didn't test that.", "reaction_energy_eV": {"rev-vdW-DF2": -1.01, "r²SCAN+rVV10": -1.13, "optB88-vdW": -0.99, "RPBE": -0.95}}, {"step": "C2* + H* → CHC*", "times": "6", "rev-vdW-DF2": [0.15, 1.15, 1.3, 3.4, 4.9], "r²SCAN+rVV10": [0.21, 1.24, 0.4, 2.6, 4.2], "optB88-vdW": [0.14, 1.19, 0.9, 3.0, 4.6], "RPBE": [0.1, 1.15, 1.3, 3.4, 4.9], "bonds_at_the_saddle": "C–H 1.39 Å", "log10_prefactor": 13.5}, {"step": "CHC* + H* → C2H2*", "times": "6", "rev-vdW-DF2": [0.03, 1.1, 2.0, 4.1, 5.5], "r²SCAN+rVV10": [0.08, 1.2, 1.0, 3.2, 4.8], "optB88-vdW": [0.01, 1.11, 1.9, 4.0, 5.4], "RPBE": [-0.01, 1.1, 2.0, 4.1, 5.5], "bonds_at_the_saddle": "C–H 1.69 Å", "log10_prefactor": 13.8}, {"step": "C2H2* + H* → CH2CH*", "times": "6", "rev-vdW-DF2": [1.13, 1.17, -0.2, 2.1, 3.7], "r²SCAN+rVV10": [1.24, 1.27, -1.2, 1.3, 3.0], "optB88-vdW": [1.1, 1.16, -0.1, 2.2, 3.8], "RPBE": [1.1, 1.15, 0.1, 2.3, 3.9], "bonds_at_the_saddle": "C–H 1.18 Å", "log10_prefactor": 12.4}, {"step": "CH2CH* + H* → C2H4*", "times": "6", "rev-vdW-DF2": [0.47, 0.91, 3.4, 5.1, 6.3], "r²SCAN+rVV10": [0.52, 0.99, 2.6, 4.4, 5.8], "optB88-vdW": [0.44, 0.92, 3.3, 5.1, 6.3], "RPBE": [0.41, 0.89, 3.6, 5.3, 6.5], "bonds_at_the_saddle": "C–H 1.61 Å", "log10_prefactor": 13.1}, {"step": "C2H4* → C2H4(g)", "times": "6", "rev-vdW-DF2": [1.79, 1.79, -2.3, 1.1, 3.4], "r²SCAN+rVV10": [2.04, 2.04, -4.9, -1.0], "optB88-vdW": [1.66, 1.66, -0.9, 2.2, 4.4], "RPBE": [0.95, 0.95, 6.7, 8.5, 9.7], "log10_prefactor": 16.9}]}]}, "competing_reactions": {"fastest_steps_of_each_reactant_and_ligand": {"Mo(CH2CHCH2)4*": [{"step": "Mo(CH2CHCH2)4* → Mo(CH2CHCH2)3(CH2CHCH)* + H*", "values": "as above"}, {"step": "Mo(CH2CHCH2)4* → Mo(CH2CHCH2)3* + CH2CHCH2*", "rev-vdW-DF2": [-4.38, 0.66, 5.3, 6.6, 7.6], "r²SCAN+rVV10": [-4.62, 0.64, 5.5, 6.8, 7.8], "optB88-vdW": [-4.08, 0.55, 6.5, 7.6, 8.4], "RPBE": [-3.48, 0.44, 7.7, 8.6, 9.3], "bonds_at_the_saddle": "Mo–C 2.67 Å", "log10_prefactor": 12.5}, {"step": "Mo(CH2CHCH2)4* + H* → Mo(CH2CHCH2)3* + CH3CHCH2*", "note": "Its top isn't a converged saddle, but is held where a learned potential's was. In DFT further bonds parted beyond its top.", "rev-vdW-DF2": [-3.68, -3.5, -0.4, 1.8], "r²SCAN+rVV10": [-3.83, 1.67, -4.3, -1.0, 1.3], "optB88-vdW": [-3.47, 1.55, -3.0, 0.0, 2.2], "RPBE": [-3.0, 1.36, -1.0, 1.7, 3.6], "log10_prefactor": 13.7}, {"step": "Mo(CH2CHCH2)4* → Mo(CH2CHCH2)4(g)", "rev-vdW-DF2": [2.42, 2.42, -12.2, -7.2, -3.6], "r²SCAN+rVV10": [2.95, 2.95, -17.9, -11.8, -7.6], "optB88-vdW": [2.16, 2.16, -9.5, -4.9, -1.7], "RPBE": [0.26, 0.26, 10.7, 11.8, 12.5], "log10_prefactor": 14.1}], "HI*": [{"step": "HI* → H* + I*", "rev-vdW-DF2": [-2.44, 0.02, 12.4, 12.4, 12.4], "r²SCAN+rVV10": [-2.66, 0.01, 12.4, 12.4, 12.4], "optB88-vdW": [-2.44, 0.03, 12.3, 12.3, 12.3], "RPBE": [-2.37, 0.04, 12.1, 12.1, 12.2], "bonds_at_the_saddle": "I–H 1.74 Å", "log10_prefactor": 12.5}, {"step": "HI* → HI(g)", "rev-vdW-DF2": [0.91, 0.91, 5.8, 7.4, 8.5], "r²SCAN+rVV10": [1.01, 1.01, 4.8, 6.6, 7.8], "optB88-vdW": [0.89, 0.89, 6.1, 7.6, 8.7], "RPBE": [0.32, 0.32, 12.2, 12.6, 12.9], "log10_prefactor": 15.4}], "H2*": [{"step": "H2* → 2 H*", "rev-vdW-DF2": [-1.01, 0.07, 12.9, 12.9, 13.0], "r²SCAN+rVV10": [-1.13, 0.05, 13.0, 13.1, 13.1], "optB88-vdW": [-0.99, 0.09, 12.7, 12.8, 12.8], "RPBE": [-0.95, 0.07, 12.9, 12.9, 12.9], "bonds_at_the_saddle": "H–H 1.02 Å", "log10_prefactor": 13.5}, {"step": "H2* → H2(g)", "values": "as above"}], "CH2CHCH2*": [{"step": "CH2CHCH2* → CH2CHCH* + H*", "values": "as above"}]}, "the_precursor_alone": {"about": "One dose and purge of the precursor on the clean face at 400 °C, in rev-vdW-DF2's simulation.", "gases_given_off_less_taken_up_per_nm2": {"H2(g)": 12, "Mo(CH2CHCH2)4(g)": -1.2}, "left_on_each_nm2": {"C2*": 6.6, "C*": 0.89}, "one_of_its_routes": "Mo(CH2CHCH2)4(g) → Mo(s) + 10 H2(g) + 6 C2*", "steps": [{"step": "Mo(CH2CHCH2)4(g) → Mo(CH2CHCH2)4*", "values": "as above"}, {"step": "Mo(CH2CHCH2)4* → Mo(CH2CHCH2)3(CH2CHCH)* + H*", "values": "as above"}, {"step": "Mo(CH2CHCH2)3(CH2CHCH)* → Mo(CH2CHCH2)3* + CH2CHCH*", "values": "as above"}, {"step": "Mo(CH2CHCH2)3* → Mo(CH2CHCH2)2* + CH2CHCH2*", "values": "as above"}, {"step": "Mo(CH2CHCH2)2* → Mo(CH2CHCH2)(CH2CHCH)* + H*", "values": "as above"}, {"step": "Mo(CH2CHCH2)(CH2CHCH)* → Mo(CH2CHCH2)* + CH2CHCH*", "values": "as above"}, {"step": "Mo(CH2CHCH2)* → Mo* + CH2CHCH2*", "values": "as above"}, {"step": "CH2CHCH2* → CH2CHCH* + H*", "times": "2", "values": "as above"}, {"step": "CH2CHCH* → CHCHCH* + H*", "times": "4", "values": "as above"}, {"step": "CHCHCH* → C2H2* + CH*", "times": "4", "values": "as above"}, {"step": "C2H2* → CHC* + H*", "times": "4", "values": "as above"}, {"step": "CHC* → C2* + H*", "times": "4", "values": "as above"}, {"step": "CH* → C* + H*", "times": "4", "values": "as above"}, {"step": "2 C* → C2*", "times": "2", "values": "as above"}, {"step": "2 H* → H2*, with no saddle by assumption", "times": "10", "values": "as above"}, {"step": "H2* → H2(g)", "times": "10", "values": "as above"}, {"step": "Mo* → Mo(s)", "values": "as above"}]}, "by_thermodynamics": {"about": "Each reactant's most favourable overall reaction by itself or with the film, whatever its rate, among the calculated solids and this network's gases, by rev-vdW-DF2's free energy at 300 °C.", "Mo(CH2CHCH2)4": {"reaction": "23 Mo(s) + Mo(CH2CHCH2)4(g) → 12 Mo2C(s) + 10 H2(g)", "electronic energy, and free energy at 200, 300 and 400 °C with each gas at 1 bar, in eV": {"rev-vdW-DF2": [-7.78, -15.34, -16.41, -17.52], "r²SCAN+rVV10": [-6.24, -13.8, -14.87, -15.99], "optB88-vdW": [-7.06, -14.62, -15.69, -16.8], "RPBE": [-4.87, -12.42, -13.49, -14.61]}, "agreement": "The functionals agree on the sign at 300 °C, where they differ by up to 2.92 eV, or 19% of its mean size."}, "HI": {"reaction": "1/2 Mo(s) + HI(g) → 1/2 MoI2(s) + 1/2 H2(g)", "electronic energy, and free energy at 200, 300 and 400 °C with each gas at 1 bar, in eV": {"rev-vdW-DF2": [-0.92, -0.44, -0.35, -0.26], "r²SCAN+rVV10": [-1.01, -0.53, -0.44, -0.35], "optB88-vdW": [-1.03, -0.55, -0.46, -0.37], "RPBE": [-0.55, -0.06, 0.03, 0.12]}, "agreement": "The functionals disagree on the sign at 300 °C, where they differ by up to 0.49 eV, or 153% of its mean size."}, "H2": "none"}, "decomposition_in_the_gas": {"method": "Single points in Gaussian bases in our DFT code, on PBE0-D3(BJ) structures, for the single steps that a search with the learned potential OrbMol-v2 found likeliest. Saddles have transition-state theory's rates, and bonds that break without one a ceiling, from rejoining at every collision. The rates are for 10 Pa of the vapour in 100 Pa of N2, and are forward ones alone, so less is lost where the products rejoin. Surfaces, chains and routes of several steps aren't counted, and can be far faster. Against 5 measured rates of silanes' and aluminium alkyls' eliminations at high pressure, the rates were off by a mean factor of 18.1 in ωB97M-V, 19.8 in PBE0-D3(BJ) and 86.0 in r²SCAN-D4. As free-energy barriers, in ωB97M-V, 8 differences between them of over 0.2 eV (0.68 on average) were 29% off, and 100% had the right sign. So ωB97M-V missed our pass mark (tenfold, with differences under 50% off and 85% right in sign). No transition metal's rate was checked, nor the slowing at low pressure. These rates aren't in the simulation.", "Mo(CH2CHCH2)4": {"fastest_at_400_°C": "Mo(CH2CHCH2)4 → Mo(CH2CHCH2)3 + CH2CHCH2", "doubts": ["Some of these results are doubtful; see the notes after them."], "log10 of a ceiling on the calculated channels' forward rate per second at 200, 300 and 400 °C": {"ωB97M-V": [0.5, 4.2, 6.1], "PBE0-D3(BJ)": [1.8, 5.1, 6.3], "r²SCAN-D4": [3.1, 5.7, 6.5], "ωB97M(2)": [-4.4, 0.2, 3.4], "CCSD(T)": [-3.0, 1.3, 4.3]}, "notes_on_the_results": {"doubts": ["ωB97M-V's energy of Mo(CH2CHCH2)4 → Mo(CH2CHCH2)3 + CH2CHCH2 is 32 kJ/mol below CCSD(T)'s 255 (both electronic), so the main value is unsure.", "The energy of Mo(CH2CHCH2)4 → Mo(CH2CHCH2)3 + CH2CHCH2 by ωB97M(2) lies 44 kJ/mol outside the other functionals' 199 to 223 (all electronic). Either side may be wrong."]}}, "HI": {"fastest_at_400_°C": "HI → H + I", "log10 of a ceiling on the calculated channels' forward rate per second at 200, 300 and 400 °C": {"ωB97M-V": [-24.1, -18.8, -15.0], "PBE0-D3(BJ)": [-24.3, -18.9, -15.1], "r²SCAN-D4": [-24.6, -19.2, -15.3], "ωB97M(2)": [-24.9, -19.4, -15.6], "CCSD(T)": [-25.1, -19.6, -15.7]}}, "H2": {"fastest_at_400_°C": "H2 → 2 H", "log10 of a ceiling on the calculated channels' forward rate per second at 200, 300 and 400 °C": {"ωB97M-V": [-39.8, -31.6, -25.8], "PBE0-D3(BJ)": [-38.0, -30.1, -24.5], "r²SCAN-D4": [-39.4, -31.3, -25.6], "ωB97M(2)": [-39.8, -31.6, -25.8], "CCSD(T)": [-40.2, -31.9, -26.1]}}}}, "simulated_growth": {"about": "Simulated every 25 °C. Growth is the metal's atoms a nm² in the last cycle, and counts from 0.15. It's unlimited, as in chemical vapour deposition, if it's over 30 or if a dose of the precursor by itself still deposits over a quarter as much after 200 to 1,900 s of it, on the shared steps, which lack any traps or routes that this cycle's add. That deposit may then still be changing, by tenfold or more. What one reactant deposits otherwise is named at about that share, and etching is a net loss of the metal. Such rates assume an endless supply of gas. Self-limited growth needn't be saturated, since the cycle may clear the residues that stop a reactant by itself. A window is where growth is self-limited, the metal's share of the deposit is within 9 at.% of the film's, the precursor doesn't go on depositing with its residues, and no foreign solid is named. One is named only if it's favoured at the end of every dose (in unlimited growth, of the precursor's), among the elements and the incomplete set of compounds, nearly all binary, that were calculated. The face also has to hold over one atom a nm² of each of its foreign elements, even if only in whole ligands, so a solid may be favoured within a window too. Of several, the one that gains most for each of its atoms is named, though another may be more stable. All four functionals put every checked deposition from a halide, a carbonyl or RuO4 too far uphill, by about half of its enthalpy's mean size, so a lack of growth, or etching, may be false even where they agree.", "doubt": "As the precursor lands, a ligand already lets go of much of its hold on the metal, so its binding includes that, and its first barriers aren't those of the whole molecule. Whether a search finds such a form is partly chance, and can make similar precursors' binding differ by over 2 eV. The precursor's carbon has no sink in the model's main runs, so any that stays shuts the face, and limits the growth by assumption. A lack of deposition by the precursor alone, or a window's upper end, is therefore no sign that it's stable. In the other limit, if its carbon can also become graphite with no barrier, which may be too easy, the precursor alone first goes on depositing at 225 °C in rev-vdW-DF2. Only bare C atoms and chains become graphite, so any other fragments can jam the face, and delay that by over 100 K.", "rev-vdW-DF2": {"outcomes": {"50 to 350 °C": "no growth of Mo, with solid MoC favoured", "375 to 475 °C": "no growth of Mo, with solid C favoured", "500 to 650 °C": "no growth of Mo, with solid MoC favoured"}, "°C": [100, 150, 200, 250, 300, 350, 400], "Mo in a cycle": [0, 0, 0, 0, 0.0054, 0.009, 0.012], "Mo from the precursor alone, with no sink for its carbon": [0, 0, 0, 0, 0, 0, 0], "Mo from the precursor alone, if its residues can form solids, and its carbon graphite, with no barrier": [0, 0, 0.084, 1.9, 22, 280, 2600], "C left in broken ligands by its first dose": [3.5, 3.6, 4.3, 13, 14, 14, 14], "at_400_°C_where_the_cycles_give_no_growth": {"left_on_each_nm2": {"I*": 7.1, "C2*": 6.5, "C*": 1.1}, "most_limiting_step": "CH2CH* + H* → C2H4*, in the dose and purge of H2. Its barrier on the bare face is 0.91 eV. Made ten times faster both ways, it raises the growth a few cycles later from 0.012 to 0.061, the most of 20 tried that pile up no residue. Over the last 20 of 200 more cycles the mean growth is 0.061 with that haste, and 0.012 without."}}, "r²SCAN+rVV10": {"outcomes": {"50 to 75 °C": "no growth of Mo, with solid C favoured", "100 to 650 °C": "no growth of Mo, with solid MoC favoured"}, "°C": [100, 150, 200, 250, 300, 350, 400], "Mo in a cycle": [0.011, 0, 0, 0, 0.0071, 0.015, 0.02], "Mo from the precursor alone, with no sink for its carbon": [0, 0, 0.027, 0, 0, 0, 0], "Mo from the precursor alone, if its residues can form solids, and its carbon graphite, with no barrier": [0, 0, 0.06, 0.4, 4.0, 46, 490], "still_changing_in_the_last_cycle": "125 °C", "C left in broken ligands by its first dose": [3.8, 4.1, 4.9, 7.4, 14, 14, 14], "at_400_°C_where_the_cycles_give_no_growth": {"left_on_each_nm2": {"I*": 7.1, "C2*": 6.6, "C*": 0.71}, "most_limiting_step": "CH2CH* + H* → C2H4*, in the dose and purge of H2. Its barrier on the bare face is 0.99 eV. Made ten times faster both ways, it raises the growth a few cycles later from 0.02 to 0.094, the most of 23 tried that pile up no residue. Over the last 20 of 200 more cycles the mean growth is 0.094 with that haste, and 0.02 without."}}, "optB88-vdW": {"outcomes": {"50 to 100 °C": "no growth of Mo, with solid C favoured", "125 to 150 °C": "no growth of Mo, with solid MoC favoured", "175 to 600 °C": "no growth of Mo, with solid C favoured", "625 to 650 °C": "no growth of Mo, with solid MoC favoured"}, "°C": [100, 150, 200, 250, 300, 350, 400], "Mo in a cycle": [0, 0, 0, 0, 0, 0, 0], "Mo from the precursor alone, with no sink for its carbon": [0.0094, 0, 0, 0, 0, 0, 0], "Mo from the precursor alone, if its residues can form solids, and its carbon graphite, with no barrier": [0.022, 0.072, 1.7, 22, 380, 4200, 31000], "still_changing_in_the_last_cycle": "75 °C", "C left in broken ligands by its first dose": [4.6, 5.9, 12, 13, 14, 14, 14], "at_400_°C_where_the_cycles_give_no_growth": {"left_on_each_nm2": {"I*": 7.1, "C2*": 6.3, "C*": 1.3}, "most_limiting_step": "CH2CH* + H* → C2H4*, in the dose and purge of H2. Its barrier on the bare face is 0.92 eV. Made ten times faster both ways, it raises the growth a few cycles later from 0.0046 to 0.024, the most of 24 tried that pile up no residue. Over the last 20 of 200 more cycles the mean growth is 0.024 with that haste, and 0.0046 without."}}, "RPBE": {"outcomes": {"50 to 425 °C": "no growth of Mo, with solid C favoured", "450 to 550 °C": "no growth of Mo, with solid Mo2C favoured", "575 to 650 °C": "self-limited growth, with solid Mo2C favoured"}, "°C": [100, 150, 200, 250, 300, 350, 400], "Mo in a cycle": [0, 0, 0, 0, 0, 0, 0.0067], "Mo from the precursor alone, with no sink for its carbon": [0, 0, 0, 0, 0, 0, 0], "Mo from the precursor alone, if its residues can form solids, and its carbon graphite, with no barrier": [0.081, 0.13, 0.21, 0.32, 0.45, 0.63, 0.85], "C left in broken ligands by its first dose": [7.8, 7.1, 7.8, 9.0, 11, 11, 11], "at_400_°C_where_the_cycles_give_no_growth": {"left_on_each_nm2": {"I*": 5.3, "C2*": 5.1, "C*": 0.95}, "most_limiting_step": "C2H2* → C2H2(g), in the dose and purge of H2. Its barrier on the bare face is 3.41 eV. Made ten times faster both ways, it raises the growth a few cycles later from 0.0067 to 0.031, the most of 24 tried that pile up no residue. Over the last 20 of 200 more cycles the mean growth is 0.031 with that haste, and 0.0067 without."}}, "rev-vdW-DF2, if every adsorbate crowds every other": {"50 to 100 °C": "no growth of Mo, with solid MoC favoured", "125 to 150 °C": "no growth of Mo, with solid C favoured", "175 to 250 °C": "no growth of Mo, with solid MoC favoured", "275 to 500 °C": "no growth of Mo, with solid C favoured", "525 to 650 °C": "no growth of Mo, with solid MoC favoured"}, "rev-vdW-DF2, if a metal atom can join or leave the film with one halogen, as at a kink": {"50 to 350 °C": "no growth of Mo, with solid MoC favoured", "375 to 475 °C": "no growth of Mo, with solid C favoured", "500 to 650 °C": "no growth of Mo, with solid MoC favoured"}}, "one_simulated_cycle": {"about": "Cycle 5 of rev-vdW-DF2's simulation at 400 °C, on each nm². Only the largest amounts are given.", "doses": [{"dose": "Mo(CH2CHCH2)4", "gases_given_off_less_taken_up": {"H2(g)": 0.12, "Mo(CH2CHCH2)4(g)": -0.012}, "left_after_its_purge": {"I*": 7.1, "C2*": 6.6, "C*": 0.89}}, {"dose": "HI", "gases_given_off_less_taken_up": {"HI(g)": -56, "H2(g)": 28, "I2(g)": 28, "I(g)": 0.53}, "left_after_its_purge": {"I*": 7.1, "C2*": 6.6, "C*": 0.89}}, {"dose": "H2", "gases_given_off_less_taken_up": {"H2(g)": -0.14, "C2H4(g)": 0.067, "HI(g)": 0.013}, "left_after_its_purge": {"I*": 7.1, "C2*": 6.5, "C*": 1.1}}]}, "simulated_window_up_to_400_°C": {"rev-vdW-DF2": "none", "r²SCAN+rVV10": "none", "optB88-vdW": "none", "RPBE": "none", "agreement": "No functional has one.", "rev-vdW-DF2, if every adsorbate crowds every other": "none", "rev-vdW-DF2, if the steps whose tops weren't found have no barrier": "none", "rev-vdW-DF2, if a metal atom can join or leave the film with one halogen, as at a kink": "none"}}